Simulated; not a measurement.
{"formula": "CsNbS4", "space_group": "C2/c", "property": "orbital make-up of the electronic states", "method": {"name": "r²SCAN+rVV10, with Löwdin's projections of the states", "program": "our DFT code", "known_error": "In our tests on 61 crystals, our DFT code and VASP agreed within 0.05 eV on a centre and 1 point on a share nine times in ten, but another choice of orbitals often changes a share by 10 to 60% of itself, and typically moves a centre by 0.1 eV, or by 0.3 for an early metal's d and 0.7 for a metal's p."}, "notes": ["Our DFT code projects the states on free atoms' orbitals, made orthogonal by Löwdin's method, and our own script averages over energy, so counts and shares are approximate.", "A shell's centre is the mean energy of the middle 80% of its filled states, over all its element's atoms, and its marks are the means around their 10% and 90% points. Its count includes its share of the bonds, so a formally empty shell has one too.", "Energies are from the valence-band top, and states are counted down to −17 eV. A shell may have gaps between its marks, so its centre is a mean and needn't be a level. Weight in a distant band can pull a mark far out, and the centre too.", "The shares of the highest filled and the lowest empty state are means over any states that are degenerate with them. Those within 0.3 eV can differ, since a flatter band nearby can outweigh that state.", "The rest of the states lies in shells that aren't named, such as most elements' outer s, or in no orbital, as between the atoms. Most metals' empty p shells aren't projected on, so their neighbours' counts and shares take in part of that weight.", "The empty d shell of Cs isn't projected on, so the other atoms' shares take in part of that weight.", "These states are calculated without spin–orbit coupling, which would split Cs 5p.", "The remaining notes are on the crystal's structure and ground state.", "The gap in r²SCAN+rVV10 is typically 20 to 30% too narrow, by our tests."], "values": {"filled_shells": {"Cs 5p": {"electrons_per_atom": 6.0, "centre_eV": -7.76, "lower_mark_eV": -7.8, "upper_mark_eV": -7.4}, "Nb 4d": {"electrons_per_atom": 3.8, "centre_eV": null, "lower_mark_eV": null, "upper_mark_eV": -1.1}, "S 3p": {"electrons_per_atom": 4.5, "centre_eV": -2.46, "lower_mark_eV": -4.8, "upper_mark_eV": -0.4}}, "shares_within_0.3_eV_of_the_valence_band_top_percent": {"S 3p": 92, "Nb 4d": 5, "the rest": 3}, "shares_within_0.3_eV_of_the_conduction_band_bottom_percent": {"Nb 4d": 62, "S 3p": 29, "the rest": 9}, "shares_of_the_highest_filled_state_percent": {"S 3p": 94, "Nb 4d": 4, "the rest": 2}, "shares_of_the_lowest_empty_state_percent": {"Nb 4d": 63, "S 3p": 24, "the rest": 13}}, "structure": {"cell": {"a": 8.286, "b": 14.267, "c": 6.572, "beta": 89.56}, "sites": [["Cs", "4e", 0, 0.1325, 0.25], ["Nb", "4e", 0, 0.5542, 0.25], ["S", "8f", 0.0853, 0.2943, 0.8634], ["S", "8f", 0.1971, 0.4928, 0.0276]], "relaxed_in": "r²SCAN+rVV10", "starting_structure": "a calculated one from the Alexandria database"}, "ground_state": {"method": "r²SCAN+rVV10", "program": "our DFT code", "energy_above_hull_meV_per_atom": 71, "magnetic_order": "none"}, "notes_on_the_results": {"notes": ["Part of Nb 4d lies far down, among the s bands, which pull its lower mark down to −9.5 eV, and can pull its centre too, which comes out at −3.35 eV, so neither is given as a value.", "The highest energy at which Cs 5p holds most of the states is −7.60 eV, and the next band begins 2.40 eV above that."]}, "run_times": {"this_property": ["Our DFT code, r²SCAN+rVV10 single point with density of states (12 atoms, 4×4×4 k-mesh, 576-point k-mesh for the density of states): 38 s on 16 vCPUs (Intel Xeon)."]}}